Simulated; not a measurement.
{"series": "A film of a tetragonal (P4mm) perovskite-type crystal (001), 17 cation planes thick, ending in AO, at the polar bulk's lattice, between Pt(001) electrodes, with Sr in place of all the outermost cations at the top face", "what_changes": "the film", "about": "These values are gathered from the members' own records, and the series may have further members that aren't given here. A pair of members is compared in the methods that have both. The methods disagree on it if two put it in opposite orders, each by more than any stated margin, and it's otherwise too close to tell if one is within that margin. Signs are counted likewise. A percentage is null where the mean size is within the margin. Agreement between methods doesn't show that they're right.", "quantities": [{"quantity": "the electron barrier at the top electrode, with the polarisation pointing towards it, with HSE06's band edges, in eV", "methods_and_checks": ["Each is a shorted, periodic stack at 0 K, relaxed in r²SCAN+rVV10 in VASP from one domain, with interfaces that the learned potential PET-MAD proposed. The other methods are single points on that structure. The electrodes are strained onto the film, by amounts and in cells that can differ between members. An alloy is one ordered arrangement. A stack with an electrode of pure Fe, Co or Ni has collinear spin, and any other has no spin, even if it's magnetic. A barrier is the distance from the Fermi level to the film's band edge, extrapolated to its outermost cations along the straight line of the electrostatic potential at its middle's atoms, whose slope is the field. In a polar (001) fluorite that line is fitted with a tail from each face, which falls to 31% a plane, so its field is the one that the middle would have without the faces' distortions. The values with HSE06's edges are r²SCAN+rVV10's, moved by HSE06's shift of the edge in the film's bulk, so for one bulk their changes are r²SCAN+rVV10's own. These ideal interfaces miss our marks against measured ones, which are rough, oxidised and full of defects. Our 52 barriers with HSE06's edges are a mean of 0.6 eV (28%) off, counting three that we couldn't calculate as wholly wrong, and their changes between electrodes 0.47 eV (94%), with 71% of signs right. In GaN the Fermi level always came out too near the valence band, by up to 1.2 eV. In our own tests, HSE06 in the whole stack differed from its edges alone by a mean of 0.15 eV, and by up to 0.7 (25%). An electrode twice as thick moved two stacks' barriers by up to 0.07 eV (3%), and Quantum ESPRESSO matched VASP's PBEsol barriers to a mean of 0.01 eV (under 1%). Faces of nearly the same energy can have very different barriers, and the search can miss a lower one. Between HfO₂, Hf₀.₅Zr₀.₅O₂ and ZrO₂ on one electrode, beyond the usual shift between those films, 30% of the barriers differed by over 0.25 eV (14% of their mean), and the worst by 2.5 eV, which can reverse the change on switching. So such a difference may come from the face that was found, and not from the film or electrode."], "members": [{"member": "BaTiO₃", "note": "Its cell has 16 Å², with an electrode strained by up to 1%.", "HSE06's edges on r²SCAN+rVV10's line-up": 0.96}, {"member": "PbTiO₃", "note": "Its cell has 15 Å², with an electrode strained by up to 1%. It has doubts on the k-mesh. "}]}, {"quantity": "the electron barrier at the top electrode, with the polarisation pointing towards it, in eV", "methods_and_checks": ["Each is a shorted, periodic stack at 0 K, relaxed in r²SCAN+rVV10 in VASP from one domain, with interfaces that the learned potential PET-MAD proposed. The other methods are single points on that structure. The electrodes are strained onto the film, by amounts and in cells that can differ between members. An alloy is one ordered arrangement. A stack with an electrode of pure Fe, Co or Ni has collinear spin, and any other has no spin, even if it's magnetic. A barrier is the distance from the Fermi level to the film's band edge, extrapolated to its outermost cations along the straight line of the electrostatic potential at its middle's atoms, whose slope is the field. In a polar (001) fluorite that line is fitted with a tail from each face, which falls to 31% a plane, so its field is the one that the middle would have without the faces' distortions. These ideal interfaces miss our marks against measured ones, which are rough, oxidised and full of defects. Our 52 barriers with HSE06's edges are a mean of 0.6 eV (28%) off, counting three that we couldn't calculate as wholly wrong, and their changes between electrodes 0.47 eV (94%), with 71% of signs right. In GaN the Fermi level always came out too near the valence band, by up to 1.2 eV. In our own tests, HSE06 in the whole stack differed from its edges alone by a mean of 0.15 eV, and by up to 0.7 (25%). An electrode twice as thick moved two stacks' barriers by up to 0.07 eV (3%), and Quantum ESPRESSO matched VASP's PBEsol barriers to a mean of 0.01 eV (under 1%). Faces of nearly the same energy can have very different barriers, and the search can miss a lower one. Between HfO₂, Hf₀.₅Zr₀.₅O₂ and ZrO₂ on one electrode, beyond the usual shift between those films, 30% of the barriers differed by over 0.25 eV (14% of their mean), and the worst by 2.5 eV, which can reverse the change on switching. So such a difference may come from the face that was found, and not from the film or electrode."], "members": [{"member": "BaTiO₃", "note": "Its cell has 16 Å², with an electrode strained by up to 1%.", "r²SCAN+rVV10": 0.57, "LDA": 0.33, "RPBE": 0.46, "TASK": 0.75}, {"member": "PbTiO₃", "note": "Its cell has 15 Å², with an electrode strained by up to 1%. It has doubts on the k-mesh. ", "r²SCAN+rVV10": -0.3, "PBEsol": -0.3, "LDA": -0.32, "RPBE": -0.3, "TASK": -0.29}]}, {"quantity": "the electron barrier at the top electrode, with the polarisation pointing away from it, with HSE06's band edges, in eV", "methods_and_checks": ["Each is a shorted, periodic stack at 0 K, relaxed in r²SCAN+rVV10 in VASP from one domain, with interfaces that the learned potential PET-MAD proposed. The other methods are single points on that structure. The electrodes are strained onto the film, by amounts and in cells that can differ between members. An alloy is one ordered arrangement. A stack with an electrode of pure Fe, Co or Ni has collinear spin, and any other has no spin, even if it's magnetic. A barrier is the distance from the Fermi level to the film's band edge, extrapolated to its outermost cations along the straight line of the electrostatic potential at its middle's atoms, whose slope is the field. In a polar (001) fluorite that line is fitted with a tail from each face, which falls to 31% a plane, so its field is the one that the middle would have without the faces' distortions. The values with HSE06's edges are r²SCAN+rVV10's, moved by HSE06's shift of the edge in the film's bulk, so for one bulk their changes are r²SCAN+rVV10's own. These ideal interfaces miss our marks against measured ones, which are rough, oxidised and full of defects. Our 52 barriers with HSE06's edges are a mean of 0.6 eV (28%) off, counting three that we couldn't calculate as wholly wrong, and their changes between electrodes 0.47 eV (94%), with 71% of signs right. In GaN the Fermi level always came out too near the valence band, by up to 1.2 eV. In our own tests, HSE06 in the whole stack differed from its edges alone by a mean of 0.15 eV, and by up to 0.7 (25%). An electrode twice as thick moved two stacks' barriers by up to 0.07 eV (3%), and Quantum ESPRESSO matched VASP's PBEsol barriers to a mean of 0.01 eV (under 1%). Faces of nearly the same energy can have very different barriers, and the search can miss a lower one. Between HfO₂, Hf₀.₅Zr₀.₅O₂ and ZrO₂ on one electrode, beyond the usual shift between those films, 30% of the barriers differed by over 0.25 eV (14% of their mean), and the worst by 2.5 eV, which can reverse the change on switching. So such a difference may come from the face that was found, and not from the film or electrode."], "members": [{"member": "BaTiO₃", "note": "Its cell has 16 Å², with an electrode strained by up to 1%.", "HSE06's edges on r²SCAN+rVV10's line-up": 1.28}, {"member": "PbTiO₃", "note": "Its cell has 15 Å², with an electrode strained by up to 1%. It has doubts on the k-mesh. ", "HSE06's edges on r²SCAN+rVV10's line-up": 2.16}]}, {"quantity": "the electron barrier at the top electrode, with the polarisation pointing away from it, in eV", "methods_and_checks": ["Each is a shorted, periodic stack at 0 K, relaxed in r²SCAN+rVV10 in VASP from one domain, with interfaces that the learned potential PET-MAD proposed. The other methods are single points on that structure. The electrodes are strained onto the film, by amounts and in cells that can differ between members. An alloy is one ordered arrangement. A stack with an electrode of pure Fe, Co or Ni has collinear spin, and any other has no spin, even if it's magnetic. A barrier is the distance from the Fermi level to the film's band edge, extrapolated to its outermost cations along the straight line of the electrostatic potential at its middle's atoms, whose slope is the field. In a polar (001) fluorite that line is fitted with a tail from each face, which falls to 31% a plane, so its field is the one that the middle would have without the faces' distortions. These ideal interfaces miss our marks against measured ones, which are rough, oxidised and full of defects. Our 52 barriers with HSE06's edges are a mean of 0.6 eV (28%) off, counting three that we couldn't calculate as wholly wrong, and their changes between electrodes 0.47 eV (94%), with 71% of signs right. In GaN the Fermi level always came out too near the valence band, by up to 1.2 eV. In our own tests, HSE06 in the whole stack differed from its edges alone by a mean of 0.15 eV, and by up to 0.7 (25%). An electrode twice as thick moved two stacks' barriers by up to 0.07 eV (3%), and Quantum ESPRESSO matched VASP's PBEsol barriers to a mean of 0.01 eV (under 1%). Faces of nearly the same energy can have very different barriers, and the search can miss a lower one. Between HfO₂, Hf₀.₅Zr₀.₅O₂ and ZrO₂ on one electrode, beyond the usual shift between those films, 30% of the barriers differed by over 0.25 eV (14% of their mean), and the worst by 2.5 eV, which can reverse the change on switching. So such a difference may come from the face that was found, and not from the film or electrode."], "members": [{"member": "BaTiO₃", "note": "Its cell has 16 Å², with an electrode strained by up to 1%.", "r²SCAN+rVV10": 0.89, "PBEsol": 0.74, "LDA": 0.69, "RPBE": 0.78, "TASK": 1.09}, {"member": "PbTiO₃", "note": "Its cell has 15 Å², with an electrode strained by up to 1%. It has doubts on the k-mesh. ", "r²SCAN+rVV10": 1.64, "PBEsol": 1.33, "LDA": 1.27, "RPBE": 1.39, "TASK": 1.95}], "agreement": {"margin": 0.05, "all methods": {"on_each_member's_sign": {"agree": 2, "disagree": 0}, "on_each_pair's_order": {"agree": 1, "disagree": 0}}, "PBEsol against r²SCAN+rVV10": {"on_each_member's_sign": {"agree": 2, "disagree": 0}, "on_each_pair's_order": {"agree": 1, "disagree": 0}, "mean_difference": -0.23, "mean_absolute_difference_as_percent_of_the_mean_size": 18.2, "mean_absolute_difference_in_changes_between_members_as_percent_of_their_mean_size": 21.3}, "LDA against r²SCAN+rVV10": {"on_each_member's_sign": {"agree": 2, "disagree": 0}, "on_each_pair's_order": {"agree": 1, "disagree": 0}, "mean_difference": -0.285, "mean_absolute_difference_as_percent_of_the_mean_size": 22.5, "mean_absolute_difference_in_changes_between_members_as_percent_of_their_mean_size": 22.7}, "RPBE against r²SCAN+rVV10": {"on_each_member's_sign": {"agree": 2, "disagree": 0}, "on_each_pair's_order": {"agree": 1, "disagree": 0}, "mean_difference": -0.18, "mean_absolute_difference_as_percent_of_the_mean_size": 14.2, "mean_absolute_difference_in_changes_between_members_as_percent_of_their_mean_size": 18.7}, "TASK against r²SCAN+rVV10": {"on_each_member's_sign": {"agree": 2, "disagree": 0}, "on_each_pair's_order": {"agree": 1, "disagree": 0}, "mean_difference": 0.255, "mean_absolute_difference_as_percent_of_the_mean_size": 20.2, "mean_absolute_difference_in_changes_between_members_as_percent_of_their_mean_size": 14.7}}}, {"quantity": "the upward polarisation in the film's middle, as a share of the bulk's at the same strain, after relaxing from the upward state", "methods_and_checks": ["Each is a shorted, periodic stack at 0 K, relaxed in r²SCAN+rVV10 in VASP from one domain, with interfaces that the learned potential PET-MAD proposed. The other methods are single points on that structure. The electrodes are strained onto the film, by amounts and in cells that can differ between members. An alloy is one ordered arrangement. A stack with an electrode of pure Fe, Co or Ni has collinear spin, and any other has no spin, even if it's magnetic. The barriers' changes on switching also miss our mark. Eight are a mean of 0.7 eV (130%) from measured ones, which is worse than guessing no change. SrRuO₃'s screening length on BaTiO₃ is 2.1 and 3.4 times two measured ones. An electrode twice as thick moved two stacks' changes by 0.05 eV (14 and 10%). Faces of nearly the same energy can have very different barriers, and the search can miss a lower one. Between HfO₂, Hf₀.₅Zr₀.₅O₂ and ZrO₂ on one electrode, beyond the usual shift between those films, 30% of the barriers differed by over 0.25 eV (14% of their mean), and the worst by 2.5 eV, which can reverse the change on switching. So such a difference may come from the face that was found, and not from the film or electrode."], "members": [{"member": "BaTiO₃", "note": "Its cell has 16 Å², with an electrode strained by up to 1%.", "r²SCAN+rVV10": 0.98}, {"member": "PbTiO₃", "note": "Its cell has 15 Å², with an electrode strained by up to 1%. It has doubts on the k-mesh. ", "r²SCAN+rVV10": 0.72}]}, {"quantity": "the downward polarisation in the film's middle, as a share of the bulk's at the same strain, after relaxing from the downward state", "methods_and_checks": ["Each is a shorted, periodic stack at 0 K, relaxed in r²SCAN+rVV10 in VASP from one domain, with interfaces that the learned potential PET-MAD proposed. The other methods are single points on that structure. The electrodes are strained onto the film, by amounts and in cells that can differ between members. An alloy is one ordered arrangement. A stack with an electrode of pure Fe, Co or Ni has collinear spin, and any other has no spin, even if it's magnetic. The barriers' changes on switching also miss our mark. Eight are a mean of 0.7 eV (130%) from measured ones, which is worse than guessing no change. SrRuO₃'s screening length on BaTiO₃ is 2.1 and 3.4 times two measured ones. An electrode twice as thick moved two stacks' changes by 0.05 eV (14 and 10%). Faces of nearly the same energy can have very different barriers, and the search can miss a lower one. Between HfO₂, Hf₀.₅Zr₀.₅O₂ and ZrO₂ on one electrode, beyond the usual shift between those films, 30% of the barriers differed by over 0.25 eV (14% of their mean), and the worst by 2.5 eV, which can reverse the change on switching. So such a difference may come from the face that was found, and not from the film or electrode."], "members": [{"member": "BaTiO₃", "note": "Its cell has 16 Å², with an electrode strained by up to 1%.", "r²SCAN+rVV10": 1.06}, {"member": "PbTiO₃", "note": "Its cell has 15 Å², with an electrode strained by up to 1%. It has doubts on the k-mesh. ", "r²SCAN+rVV10": 0.91}]}, {"quantity": "the top electrode's electron barrier with the polarisation pointing away from it, less that with it pointing towards it, in eV", "methods_and_checks": ["Each is a shorted, periodic stack at 0 K, relaxed in r²SCAN+rVV10 in VASP from one domain, with interfaces that the learned potential PET-MAD proposed. The other methods are single points on that structure. The electrodes are strained onto the film, by amounts and in cells that can differ between members. An alloy is one ordered arrangement. A stack with an electrode of pure Fe, Co or Ni has collinear spin, and any other has no spin, even if it's magnetic. A barrier is the distance from the Fermi level to the film's band edge, extrapolated to its outermost cations along the straight line of the electrostatic potential at its middle's atoms, whose slope is the field. In a polar (001) fluorite that line is fitted with a tail from each face, which falls to 31% a plane, so its field is the one that the middle would have without the faces' distortions. A cubic electrode on a perovskite starts from one registry in both polarities, and otherwise each polarity has its own lowest interfaces. A change in their bonding can outweigh the imperfect screening, and reverse the sign. The barriers' changes on switching also miss our mark. Eight are a mean of 0.7 eV (130%) from measured ones, which is worse than guessing no change. SrRuO₃'s screening length on BaTiO₃ is 2.1 and 3.4 times two measured ones. An electrode twice as thick moved two stacks' changes by 0.05 eV (14 and 10%). Faces of nearly the same energy can have very different barriers, and the search can miss a lower one. Between HfO₂, Hf₀.₅Zr₀.₅O₂ and ZrO₂ on one electrode, beyond the usual shift between those films, 30% of the barriers differed by over 0.25 eV (14% of their mean), and the worst by 2.5 eV, which can reverse the change on switching. So such a difference may come from the face that was found, and not from the film or electrode."], "members": [{"member": "BaTiO₃", "note": "Its cell has 16 Å², with an electrode strained by up to 1%.", "r²SCAN+rVV10": 0.32, "PBEsol": 0.32, "LDA": 0.36, "RPBE": 0.32, "TASK": 0.34}, {"member": "PbTiO₃", "note": "Its cell has 15 Å², with an electrode strained by up to 1%. It has doubts on the k-mesh. "}]}, {"quantity": "the top electrode's effective screening length, in Å", "methods_and_checks": ["Each is a shorted, periodic stack at 0 K, relaxed in r²SCAN+rVV10 in VASP from one domain, with interfaces that the learned potential PET-MAD proposed. The other methods are single points on that structure. The electrodes are strained onto the film, by amounts and in cells that can differ between members. An alloy is one ordered arrangement. A stack with an electrode of pure Fe, Co or Ni has collinear spin, and any other has no spin, even if it's magnetic. A barrier is the distance from the Fermi level to the film's band edge, extrapolated to its outermost cations along the straight line of the electrostatic potential at its middle's atoms, whose slope is the field. In a polar (001) fluorite that line is fitted with a tail from each face, which falls to 31% a plane, so its field is the one that the middle would have without the faces' distortions. The effective screening length is ε₀ times the barrier's change on switching, over the displacement field's. A cubic electrode on a perovskite starts from one registry in both polarities, and otherwise each polarity has its own lowest interfaces. A change in their bonding can outweigh the imperfect screening, and reverse the sign. The barriers' changes on switching also miss our mark. Eight are a mean of 0.7 eV (130%) from measured ones, which is worse than guessing no change. SrRuO₃'s screening length on BaTiO₃ is 2.1 and 3.4 times two measured ones. An electrode twice as thick moved two stacks' changes by 0.05 eV (14 and 10%). Faces of nearly the same energy can have very different barriers, and the search can miss a lower one. Between HfO₂, Hf₀.₅Zr₀.₅O₂ and ZrO₂ on one electrode, beyond the usual shift between those films, 30% of the barriers differed by over 0.25 eV (14% of their mean), and the worst by 2.5 eV, which can reverse the change on switching. So such a difference may come from the face that was found, and not from the film or electrode."], "members": [{"member": "BaTiO₃", "note": "Its cell has 16 Å², with an electrode strained by up to 1%.", "r²SCAN+rVV10": 0.04}, {"member": "PbTiO₃", "note": "Its cell has 15 Å², with an electrode strained by up to 1%. It has doubts on the k-mesh. "}]}, {"quantity": "the built-in voltage, as the top's electron barrier less the bottom's at no displacement field, in V", "methods_and_checks": ["Each is a shorted, periodic stack at 0 K, relaxed in r²SCAN+rVV10 in VASP from one domain, with interfaces that the learned potential PET-MAD proposed. The other methods are single points on that structure. The electrodes are strained onto the film, by amounts and in cells that can differ between members. An alloy is one ordered arrangement. A stack with an electrode of pure Fe, Co or Ni has collinear spin, and any other has no spin, even if it's magnetic. A barrier is the distance from the Fermi level to the film's band edge, extrapolated to its outermost cations along the straight line of the electrostatic potential at its middle's atoms, whose slope is the field. In a polar (001) fluorite that line is fitted with a tail from each face, which falls to 31% a plane, so its field is the one that the middle would have without the faces' distortions. The four built-in voltages that we checked against measurements were a mean of 1.3 V (about 190%) off, and two had the wrong sign. Faces of nearly the same energy can have very different barriers, and the search can miss a lower one. Between HfO₂, Hf₀.₅Zr₀.₅O₂ and ZrO₂ on one electrode, beyond the usual shift between those films, 30% of the barriers differed by over 0.25 eV (14% of their mean), and the worst by 2.5 eV, which can reverse the change on switching. So such a difference may come from the face that was found, and not from the film or electrode."], "members": [{"member": "BaTiO₃", "note": "Its cell has 16 Å², with an electrode strained by up to 1%.", "r²SCAN+rVV10": -0.19, "PBEsol": -0.17, "LDA": -0.17, "RPBE": -0.17, "TASK": -0.19}, {"member": "PbTiO₃", "note": "Its cell has 15 Å², with an electrode strained by up to 1%. It has doubts on the k-mesh. "}]}, {"quantity": "the energy polarised upwards less downwards, in J/m²", "methods_and_checks": ["Each is a shorted, periodic stack at 0 K, relaxed in r²SCAN+rVV10 in VASP from one domain, with interfaces that the learned potential PET-MAD proposed. The other methods are single points on that structure. The electrodes are strained onto the film, by amounts and in cells that can differ between members. An alloy is one ordered arrangement. A stack with an electrode of pure Fe, Co or Ni has collinear spin, and any other has no spin, even if it's magnetic. These energies have no measured values to be checked against. Faces of nearly the same energy can have very different barriers, and the search can miss a lower one. Between HfO₂, Hf₀.₅Zr₀.₅O₂ and ZrO₂ on one electrode, beyond the usual shift between those films, 30% of the barriers differed by over 0.25 eV (14% of their mean), and the worst by 2.5 eV, which can reverse the change on switching. So such a difference may come from the face that was found, and not from the film or electrode."], "members": [{"member": "BaTiO₃", "note": "Its cell has 16 Å², with an electrode strained by up to 1%.", "r²SCAN+rVV10": 0.41, "PBEsol": 0.37, "LDA": 0.34, "RPBE": 0.51}, {"member": "PbTiO₃", "note": "Its cell has 15 Å², with an electrode strained by up to 1%. It has doubts on the k-mesh. ", "r²SCAN+rVV10": 0.4, "PBEsol": 0.36, "LDA": 0.16, "RPBE": 1.0}], "agreement": {"margin": 0.03, "all methods": {"on_each_member's_sign": {"agree": 2, "disagree": 0}, "on_each_pair's_order": {"agree": 0, "disagree": 1}}, "PBEsol against r²SCAN+rVV10": {"on_each_member's_sign": {"agree": 2, "disagree": 0}, "on_each_pair's_order": {"agree": 0, "disagree": 0, "too_close_to_tell": 1}, "mean_difference": -0.04, "mean_absolute_difference_as_percent_of_the_mean_size": 9.9, "mean_absolute_difference_in_changes_between_members_as_percent_of_their_mean_size": null}, "LDA against r²SCAN+rVV10": {"on_each_member's_sign": {"agree": 2, "disagree": 0}, "on_each_pair's_order": {"agree": 0, "disagree": 0, "too_close_to_tell": 1}, "mean_difference": -0.155, "mean_absolute_difference_as_percent_of_the_mean_size": 38.3, "mean_absolute_difference_in_changes_between_members_as_percent_of_their_mean_size": null}, "RPBE against r²SCAN+rVV10": {"on_each_member's_sign": {"agree": 2, "disagree": 0}, "on_each_pair's_order": {"agree": 0, "disagree": 0, "too_close_to_tell": 1}, "mean_difference": 0.35, "mean_absolute_difference_as_percent_of_the_mean_size": 86.4, "mean_absolute_difference_in_changes_between_members_as_percent_of_their_mean_size": null}}}]}